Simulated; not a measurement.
{"formula": "NiIrF6", "space_group": "P-31c", "property": "phonon spectrum", "method": {"name": "harmonic phonons by finite displacements in r²SCAN+U", "program": "The DFT code for the forces and phonopy 4.13 for the interpolation, with our own scripts for the force constants and sums", "known_error": "In our tests of r²SCAN on magnetic insulators, mostly with a U, the highest optical frequency at Γ, without any longitudinal shift, was typically 1% from the measured one and at worst 35% (17 crystals), and the entropy, which lacks the spins' part, up to 22% too low (4)."}, "notes": ["The force constants are from frozen waves at 4 distinct wavevectors, on a superlattice that is at least 9 Å across.", "The LO–TO splitting is from Born charges and ε∞ found by perturbation theory with PBEsol+U, on the crystal as relaxed in PBEsol+U, with a U of 2.5 eV on Ir and 6.2 eV on Ni, so the longitudinal modes and the highest frequency are less sure than the rest.", "On a superlattice under 10 Å across the displacements may be off by 5% or more, since it has few of the long waves on which they rest.", "The sums over the modes are given whether or not the crystal survives to each temperature, and leave out anharmonicity, thermal expansion and the spins' part.", "An instability between the calculated wavevectors could be missed, as could a weak one to a uniform strain.", "The Debye temperature is that of a Debye spectrum with the same mean frequency, and can lie far from the usual one, which rests on the sound waves.", "The dispersion's lines are in the reciprocal axes of the conventional cell, and run from Γ up to the wave that doubles the primitive cell. A point with * is interpolated, which is least sure for the lowest branches, and can make a real mode imaginary. At ζ = 0 the longitudinal modes have their shift for that direction. On a superlattice under 10 Å across, a low mode with * can be off by half or more, as one was in our test of HfVGe.", "The values leave out spin–orbit coupling.", "The remaining notes are on the crystal's structure and ground state.", "The ground state's two gaps alone don't show whether spin–orbit coupling has inverted the bands.", "With spin–orbit coupling a gap in r²SCAN+U is usually too narrow, unless the bands are inverted, so it needn't be nearer the real one than the gap without.", "The magnetic orders were compared without spin–orbit coupling, which is strong on Ir, and can change which is lowest.", "r²SCAN+U can choose the wrong magnetic order, or give one to a crystal that really has none."], "caution": "The crystal's structure or ground state is in some doubt; see the notes after the results.", "structure": {"cell": {"a": 4.877, "c": 9.209}, "sites": [["Ni", "2c", "1/3", "2/3", 0.25], ["Ir", "2b", 0, 0, 0], ["F", "12i", 0.0053, 0.3258, 0.124]], "relaxed_in": "r²SCAN+U (U = 2.4 eV on Ni)", "starting_structure": "a calculated one from the Alexandria database"}, "values": {"has_imaginary_modes": false, "highest_frequency_cm-1": 643, "optical_frequencies_at_gamma_cm-1": [90, 90, 106, 106, 127, 146, 146, 152, 195, 195, 199, 199, 213, 218, 218, 219, 227, 227, 234, 250, 275, 279, 279, 297, 333, 333, 333, 346, 346, 364, 367, 374, 374, 433, 433, 440, 440, 538, 538, 549, 549, 549, 617, 626, 643], "frequencies_at_zone_boundary_cm-1": {"A": [50, 50, 50, 50, 74, 74, 137, 137, 137, 137, 193, 193, 194, 194, 194, 194, 220, 220, 220, 220, 229, 229, 267, 267, 304, 304, 304, 304, 317, 317, 364, 364, 364, 364, 370, 370, 437, 437, 437, 437, 543, 543, 543, 543, 621, 621, 640, 640], "M": [69, 79, 93, 102, 103, 108, 119, 124, 127, 138, 143, 155, 164, 180, 188, 195, 205, 208, 222, 246, 248, 260, 261, 267, 281, 286, 287, 314, 329, 336, 339, 342, 359, 370, 379, 389, 416, 445, 455, 539, 539, 542, 554, 557, 567, 615, 618, 628], "L": [81, 81, 85, 85, 101, 101, 133, 133, 137, 137, 156, 156, 168, 168, 183, 183, 205, 205, 225, 225, 259, 259, 276, 276, 284, 284, 299, 299, 316, 316, 359, 359, 364, 364, 378, 378, 441, 441, 472, 472, 549, 549, 556, 556, 605, 605, 618, 618]}, "dispersion_cm-1": {"(ζ, 0, 0)": {"ζ = 0": [0, 0, 0, 90, 90, 106, 106, 127, 146, 146, 152, 195, 198, 199, 199, 213, 218, 219, 219, 227, 234, 237, 250, 275, 279, 279, 297, 333, 333, 333, 346, 346, 364, 367, 374, 382, 433, 433, 440, 440, 538, 546, 549, 549, 617, 625, 626, 643], "ζ = 1/4*": [39, 51, 70, 89, 92, 103, 117, 133, 140, 146, 158, 173, 178, 184, 186, 200, 208, 210, 223, 239, 242, 246, 256, 280, 282, 297, 300, 311, 313, 323, 354, 355, 365, 371, 376, 378, 425, 439, 447, 479, 542, 548, 549, 552, 611, 616, 622, 629], "ζ = 1/2": [69, 79, 93, 102, 103, 108, 119, 124, 127, 138, 143, 155, 164, 180, 188, 195, 205, 208, 222, 246, 248, 260, 261, 267, 281, 286, 287, 314, 329, 336, 339, 342, 359, 370, 379, 389, 416, 445, 455, 539, 539, 542, 554, 557, 567, 615, 618, 628]}, "(ζ, ζ, 0)": {"ζ = 0": [0, 0, 0, 90, 90, 106, 106, 127, 146, 146, 152, 195, 198, 199, 199, 213, 218, 219, 219, 227, 234, 237, 250, 275, 279, 279, 297, 333, 333, 333, 346, 346, 364, 367, 374, 382, 433, 433, 440, 440, 538, 546, 549, 549, 617, 625, 626, 643], "ζ = 1/3*": [86, 90, 90, 93, 94, 94, 127, 127, 136, 142, 142, 155, 170, 176, 176, 182, 182, 237, 242, 242, 250, 257, 257, 263, 288, 297, 297, 297, 320, 320, 352, 352, 354, 363, 380, 380, 430, 430, 490, 490, 546, 554, 554, 554, 602, 602, 617, 617], "ζ = 1/2": [69, 79, 93, 102, 103, 108, 119, 124, 127, 138, 143, 155, 164, 180, 188, 195, 205, 208, 222, 246, 248, 260, 261, 267, 281, 286, 287, 314, 329, 336, 339, 342, 359, 370, 379, 389, 416, 445, 455, 539, 539, 542, 554, 557, 567, 615, 618, 628]}, "(0, 0, ζ)": {"ζ = 0": [0, 0, 0, 90, 90, 106, 106, 127, 146, 146, 152, 195, 195, 199, 199, 218, 218, 218, 219, 227, 227, 250, 253, 275, 279, 279, 297, 333, 333, 333, 346, 346, 364, 374, 374, 374, 433, 433, 440, 440, 538, 538, 549, 549, 617, 626, 640, 643], "ζ = 1/4*": [25, 25, 38, 73, 73, 107, 121, 121, 144, 144, 169, 193, 193, 199, 199, 211, 217, 217, 222, 225, 225, 239, 260, 273, 287, 287, 304, 322, 322, 328, 354, 354, 366, 372, 372, 373, 434, 434, 439, 439, 539, 539, 547, 547, 618, 624, 639, 642], "ζ = 1/2": [50, 50, 50, 50, 74, 74, 137, 137, 137, 137, 193, 193, 194, 194, 194, 194, 220, 220, 220, 220, 229, 229, 267, 267, 304, 304, 304, 304, 317, 317, 364, 364, 364, 364, 370, 370, 437, 437, 437, 437, 543, 543, 543, 543, 621, 621, 640, 640]}}, "density_of_states": {"bin_width_cm-1": 40, "percent_of_modes": [1, 5, 8, 11, 10, 8, 9, 9, 8, 8, 3, 4, 1, 8, 2, 7, 0]}, "mean_frequency_cm-1": 301, "mean_frequency_by_element_cm-1": {"Ni": 225, "Ir": 196, "F": 332}, "debye_temperature_of_the_mean_frequency_K": 578, "widest_gap_cm-1": 27, "branch_groups": [{"branches": 36, "range_cm-1": [0, 389], "kinetic_energy_percent": {"F": 70, "Ni": 16, "Ir": 14}}, {"branches": 12, "range_cm-1": [416, 643], "kinetic_energy_percent": {"F": 91}}], "zero_point_energy_meV_per_atom": 56.1, "vibrational_free_energy_meV_per_atom": {"50 K": 56, "100 K": 54, "200 K": 43, "298 K": 24, "600 K": -73, "1000 K": -259}, "vibrational_entropy_J_per_K_mol_atoms": {"50 K": 1.6, "100 K": 5.9, "200 K": 15.0, "298 K": 22.5, "600 K": 38.1, "1000 K": 50.4}, "isochoric_heat_capacity_J_per_K_mol_atoms": {"50 K": 3.5, "100 K": 9.3, "200 K": 16.9, "298 K": 20.4, "600 K": 23.6, "1000 K": 24.4}, "isochoric_specific_heat_at_298_K_J_per_g_K": 0.448, "mean_on_site_force_constant_N_per_m": {"Ni": 211, "Ir": 785, "F": 152}, "rms_displacement_along_one_axis_at_298_K_Å": {"Ni": 0.083, "Ir": 0.072, "F": 0.105}, "rms_displacement_along_one_axis_at_0_K_Å": {"Ni": 0.041, "Ir": 0.029, "F": 0.061}, "rms_displacement_by_axis_at_298_K_Å": {"Ni": {"c": 0.08, "perpendicular to c": 0.084}, "Ir": {"c": 0.069, "perpendicular to c": 0.074}, "F": {"c": 0.109, "perpendicular to c": 0.103}}}, "ground_state": {"method": "r²SCAN+U", "program": "dft", "energy_above_hull_meV_per_atom": 9, "magnetic_order": "ferromagnetic"}, "notes_on_the_results": {"notes": ["The optical frequencies at Γ are without the shift of the longitudinal modes, which takes none above the highest.", "The zone's boundary is listed only where a wave doubles the cell. The softest mode there has 51% of its kinetic energy on Ir, 35% on F and 15% on Ni, and moves the atoms mostly perpendicular to c.", "The forces are those of its calculated ferromagnetic order at 0 K.", "The remaining notes are on the crystal's structure and ground state.", "The crystal lies 9 meV per atom above another structure of this formula, one built by analogy with a form of NiRhF₆, in space group R-3.", "The crystal has moments on Ir, which has no U, and in our tests on such compounds the gap in r²SCAN+U was typically a third of HSE06's."]}, "run_times": {"this_property": ["r²SCAN+U single point, 41 runs (spin-polarised): from 13 s (16 atoms, 384 k-points) to 4.3 min (32 atoms, 192 k-points) on 16 vCPUs, summing to 91 min.", "PBEsol+U single point, 5 runs (16 atoms, spin-polarised): from 4 s (32 k-points, light settings) to 10 s (256 k-points) on 4 vCPUs (AMD EPYC), summing to 30 s.", "PBEsol+U search for the lowest filling of the orbitals, 2 runs (16 atoms, 18 k-points, spin-polarised, light settings): 3 to 26 s each on 4 vCPUs (AMD EPYC).", "PBEsol+U relaxation (16 atoms, 144 k-points, spin-polarised, 5 steps): 10 s on 16 vCPUs (AMD EPYC).", "PBEsol+U single point with band energies (16 atoms, 256 k-points, bands at 73 k-points, spin-polarised): 15 s on 16 vCPUs (Intel Xeon).", "PBEsol+U single point with band energies (16 atoms, 256 k-points, bands at 19 k-points, spin-polarised): 22 s on 4 vCPUs (AMD EPYC).", "PBEsol+U DFPT permittivity and Born charges with their ground state (16 atoms, 150 k-points, further k-points of its own for the field's response, spin-polarised): 76 s on 16 vCPUs (AMD EPYC).", "phonopy, phonon spectrum and thermal properties from given force constants (16 atoms): 13 s on 4 vCPUs (Intel Xeon).", "phonopy, phonon density of states from given force constants (16 atoms): 6 s on 4 vCPUs (Intel Xeon).", "phonopy, phonon dispersion from given force constants (16 atoms): 2 s on 4 vCPUs (Intel Xeon).", "Together these used 25 vCPU-hours."]}}